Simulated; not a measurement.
{"series": "On HfF₄(100), a reagent hands one CH₃ to one Hf atom, and leaves with one of the surface's halogen atoms", "what_changes": "the reagent", "about": "These values are gathered from the members' own records, and the series may have further members that aren't given here. A pair of members is compared in the methods that have both. The methods disagree on it if two put it in opposite orders, each by more than any stated margin, and it's otherwise too close to tell if one is within that margin. Signs are counted likewise. A percentage is null where the mean size is within the margin. Agreement between methods doesn't show that they're right.", "quantities": [{"quantity": "the barrier from the lowest earlier minimum on the surface to the saddle, in eV"}, {"quantity": "the largest rise on the whole way from the reactants to the products, any desorption included, in eV", "methods_and_checks": ["A model of a step in thermal atomic layer etching. Materials and reagents are varied systematically, so this pair needn't be a known or workable etch. A star marks what is bound to the surface. Each gas is the one written molecule, though some would condense or form dimers, as those of Al and Ga do strongly. Plane-wave PAW DFT on slabs in the DFT code, with no zero-point terms. A learned potential proposed the structures, r²SCAN+rVV10 converged them, and any other method is a single point on those. This sort missed our check against the temperatures at which chlorosilanes begin to exchange Cl for F on fluoride powders, which tests only an order. Over 14 cases, the path's highest point over the free reagent in r²SCAN+rVV10 put 16 of 22 like pairs (73%) in the measured order, where the mark was 75% and chance gives 50%. No other reagent or sort of surface was tested. Si(CH₃)₄, which doesn't react, lay above SiCl₄ on 5 of the 5 fluorides that have both values, where the mark was 5 of 6. No single step's measured barrier was found. RPBE has no dispersion term, so can put a state that dispersion binds, as it does a large adsorbed molecule, far too high. The methods' agreement is therefore also counted without it. A search with twice the effort and another seed led DFT to a highest saddle or a product over 0.1 eV lower in 8 of 28 repeated cases (by up to 1.19 eV), and to another sort of outcome in 3. On bare oxides alone, it found a lower one in 4 of 7. "], "members": [{"member": "Al(CH₃)₃", "note": "F* + Al(CH₃)₃ → CH₃* + AlF(CH₃)₂. Al goes to a terminal F of the same Hf atom. The Al–F bond is already made at the path's start, and its forming may have a barrier. In r²SCAN+rVV10 this path's own products lie 1.5 eV above the saddle. In r²SCAN+rVV10 it is the leaving molecule's desorption (with any later settling of the surface), after the exchange, from the most strongly bound state that was found, into which no path was calculated. Along the path alone it's 1.96 eV.", "r²SCAN+rVV10": 2.2, "HSE06-D3(BJ)": 2.05, "rev-vdW-DF2": 1.77, "RPBE": 0.76, "ωB97M-V": 2.14}, {"member": "AlCl(CH₃)₂", "note": "F* + AlCl(CH₃)₂ → CH₃* + AlFCl(CH₃). Al goes to a terminal F of the same Hf atom. The Al–F bond is already made at the path's start, and its forming may have a barrier. In r²SCAN+rVV10 this path's own products lie 1.3 eV above the saddle. No path was converged up to one of its minima, so a higher saddle may lie there. Its own record lists a doubt. It counts from the gas bound at another site.", "r²SCAN+rVV10": 2.19, "HSE06-D3(BJ)": 2.06, "rev-vdW-DF2": 1.82, "RPBE": 0.79, "ωB97M-V": 2.12}, {"member": "B(CH₃)₃", "note": "F* + B(CH₃)₃ → CH₃* + BF(CH₃)₂. B goes to a terminal F of the same Hf atom. In r²SCAN+rVV10 this path's own products lie 0.7 eV above the saddle.", "r²SCAN+rVV10": 1.12, "HSE06-D3(BJ)": 1.0, "rev-vdW-DF2": 0.96, "RPBE": 1.32, "ωB97M-V": 1.05}, {"member": "Ga(CH₃)₃", "note": "F* + Ga(CH₃)₃ → CH₃* + GaF(CH₃)₂. Ga goes to a terminal F of the same Hf atom. In r²SCAN+rVV10 this path's own products lie 1.9 eV above the saddle. In r²SCAN+rVV10 it is the leaving molecule's desorption (with any later settling of the surface), after the exchange, from the most strongly bound state that a separate search found, into which no path was calculated. Along the path alone it's 2.06 eV. Its own record lists a doubt.", "r²SCAN+rVV10": 2.26, "HSE06-D3(BJ)": 2.11, "rev-vdW-DF2": 1.87, "RPBE": 1.03, "ωB97M-V": 2.24}, {"member": "In(CH₃)₃", "note": "F* + In(CH₃)₃ → CH₃* + InF(CH₃)₂. In goes to a terminal F of the same Hf atom. The In–F bond is already made at the path's start, and its forming may have a barrier. In r²SCAN+rVV10 this path's own products lie 2.3 eV above the saddle. In r²SCAN+rVV10 it is the leaving molecule's desorption (with any later settling of the surface), after the exchange, from the most strongly bound state that a separate search found, into which no path was calculated. Along the path alone it's 2.53 eV. Its own record lists a doubt.", "r²SCAN+rVV10": 2.67, "HSE06-D3(BJ)": 2.53, "rev-vdW-DF2": 2.28, "RPBE": 1.29, "ωB97M-V": 2.67}, {"member": "Si(CH₃)₄", "note": "F* + Si(CH₃)₄ → CH₃* + SiF(CH₃)₃. Si goes to a terminal F of the same Hf atom.", "r²SCAN+rVV10": 1.42, "HSE06-D3(BJ)": 1.48, "rev-vdW-DF2": 1.39, "RPBE": 2.08, "ωB97M-V": 1.37}, {"member": "Sn(CH₃)₄", "note": "F* + Sn(CH₃)₄ → CH₃* + SnF(CH₃)₃. Sn goes to a terminal F of the same Hf atom. In r²SCAN+rVV10 this path's own products lie 1.4 eV above the saddle. In r²SCAN+rVV10 it is the leaving molecule's desorption (with any later settling of the surface), after the exchange, from the most strongly bound state that a separate search found, into which no path was calculated. Along the path alone it's 1.81 eV.", "r²SCAN+rVV10": 1.99, "HSE06-D3(BJ)": 1.91, "rev-vdW-DF2": 1.68, "RPBE": 1.24, "ωB97M-V": 2.04}, {"member": "Zn(CH₃)₂", "note": "F* + Zn(CH₃)₂ → CH₃* + ZnF(CH₃). Zn goes to a terminal F of the same Hf atom. In r²SCAN+rVV10 this path's own products lie 1.9 eV above the saddle. Only a part of the step has a saddle, so this path may rise further. Its own record lists a doubt.", "r²SCAN+rVV10": 2.04, "HSE06-D3(BJ)": 1.9, "rev-vdW-DF2": 1.75, "RPBE": 1.26, "ωB97M-V": 1.98}], "agreement": {"margin": 0.03, "all methods but RPBE": {"on_each_member's_sign": {"agree": 8, "disagree": 0}, "on_each_pair's_order": {"agree": 25, "disagree": 1, "too_close_to_tell": 2}}, "all methods": {"on_each_member's_sign": {"agree": 8, "disagree": 0}, "on_each_pair's_order": {"agree": 7, "disagree": 18, "too_close_to_tell": 3}}, "HSE06-D3(BJ) against r²SCAN+rVV10": {"on_each_member's_sign": {"agree": 8, "disagree": 0}, "on_each_pair's_order": {"agree": 26, "disagree": 0, "too_close_to_tell": 2}, "mean_difference": -0.106, "mean_absolute_difference_as_percent_of_the_mean_size": 6.1, "mean_absolute_difference_in_changes_between_members_as_percent_of_their_mean_size": 11.9}, "rev-vdW-DF2 against r²SCAN+rVV10": {"on_each_member's_sign": {"agree": 8, "disagree": 0}, "on_each_pair's_order": {"agree": 26, "disagree": 0, "too_close_to_tell": 2}, "mean_difference": -0.296, "mean_absolute_difference_as_percent_of_the_mean_size": 14.9, "mean_absolute_difference_in_changes_between_members_as_percent_of_their_mean_size": 27.2}, "ωB97M-V against r²SCAN+rVV10": {"on_each_member's_sign": {"agree": 8, "disagree": 0}, "on_each_pair's_order": {"agree": 26, "disagree": 1, "too_close_to_tell": 1}, "mean_difference": -0.035, "mean_absolute_difference_as_percent_of_the_mean_size": 2.4, "mean_absolute_difference_in_changes_between_members_as_percent_of_their_mean_size": 8.3}, "RPBE against r²SCAN+rVV10": {"on_each_member's_sign": {"agree": 8, "disagree": 0}, "on_each_pair's_order": {"agree": 7, "disagree": 17, "too_close_to_tell": 4}, "mean_difference": -0.765, "mean_absolute_difference_as_percent_of_the_mean_size": 49.3, "mean_absolute_difference_in_changes_between_members_as_percent_of_their_mean_size": 158.2}}}, {"quantity": "the saddle's energy from the gas, in eV"}, {"quantity": "the adsorption energy, in eV", "methods_and_checks": ["A model of a step in thermal atomic layer etching. Materials and reagents are varied systematically, so this pair needn't be a known or workable etch. A star marks what is bound to the surface. Each gas is the one written molecule, though some would condense or form dimers, as those of Al and Ga do strongly. Plane-wave PAW DFT on slabs in the DFT code, with no zero-point terms. A learned potential proposed the structures, r²SCAN+rVV10 converged them, and any other method is a single point on those. This sort missed our check against the temperatures at which chlorosilanes begin to exchange Cl for F on fluoride powders, which tests only an order. Over 14 cases, the path's highest point over the free reagent in r²SCAN+rVV10 put 16 of 22 like pairs (73%) in the measured order, where the mark was 75% and chance gives 50%. No other reagent or sort of surface was tested. Si(CH₃)₄, which doesn't react, lay above SiCl₄ on 5 of the 5 fluorides that have both values, where the mark was 5 of 6. No single step's measured barrier was found. RPBE has no dispersion term, so can put a state that dispersion binds, as it does a large adsorbed molecule, far too high. The methods' agreement is therefore also counted without it. A search with twice the effort and another seed led DFT to a highest saddle or a product over 0.1 eV lower in 8 of 28 repeated cases (by up to 1.19 eV), and to another sort of outcome in 3. On bare oxides alone, it found a lower one in 4 of 7. "], "members": [{"member": "Al(CH₃)₃", "note": "F* + Al(CH₃)₃ → CH₃* + AlF(CH₃)₂. The gas is bound as an adduct, by its Al to the surface's F.", "r²SCAN+rVV10": -1.51, "HSE06-D3(BJ)": -1.41, "rev-vdW-DF2": -1.15, "RPBE": -0.16, "ωB97M-V": -1.46}, {"member": "AlCl(CH₃)₂", "note": "F* + AlCl(CH₃)₂ → CH₃* + AlFCl(CH₃). The gas is bound as an adduct, by its Al to the surface's F. Its own record lists a doubt.", "r²SCAN+rVV10": -1.85, "HSE06-D3(BJ)": -1.74, "rev-vdW-DF2": -1.45, "RPBE": -0.3, "ωB97M-V": -1.82}, {"member": "B(CH₃)₃", "note": "F* + B(CH₃)₃ → CH₃* + BF(CH₃)₂.", "r²SCAN+rVV10": -0.42, "HSE06-D3(BJ)": -0.36, "rev-vdW-DF2": -0.24, "RPBE": 0.56, "ωB97M-V": -0.4}, {"member": "Ga(CH₃)₃", "note": "F* + Ga(CH₃)₃ → CH₃* + GaF(CH₃)₂. The gas is bound as an adduct, by its Ga to the surface's F. Its own record lists a doubt.", "r²SCAN+rVV10": -1.08, "HSE06-D3(BJ)": -0.94, "rev-vdW-DF2": -0.76, "RPBE": 0.29, "ωB97M-V": -1.01}, {"member": "In(CH₃)₃", "note": "F* + In(CH₃)₃ → CH₃* + InF(CH₃)₂. The gas is bound as an adduct, by its In to the surface's F. Its own record lists a doubt.", "r²SCAN+rVV10": -1.39, "HSE06-D3(BJ)": -1.24, "rev-vdW-DF2": -1.05, "RPBE": 0.02, "ωB97M-V": -1.31}, {"member": "Si(CH₃)₄", "note": "F* + Si(CH₃)₄ → CH₃* + SiF(CH₃)₃.", "r²SCAN+rVV10": -0.59, "HSE06-D3(BJ)": -0.57, "rev-vdW-DF2": -0.39, "RPBE": 0.46, "ωB97M-V": -0.58}, {"member": "Sn(CH₃)₄", "note": "F* + Sn(CH₃)₄ → CH₃* + SnF(CH₃)₃.", "r²SCAN+rVV10": -0.64, "HSE06-D3(BJ)": -0.53, "rev-vdW-DF2": -0.37, "RPBE": 0.79, "ωB97M-V": -0.63}, {"member": "Zn(CH₃)₂", "note": "F* + Zn(CH₃)₂ → CH₃* + ZnF(CH₃). Its own record lists a doubt.", "r²SCAN+rVV10": -0.87, "HSE06-D3(BJ)": -0.78, "rev-vdW-DF2": -0.58, "RPBE": 0.28, "ωB97M-V": -0.84}], "agreement": {"margin": 0.03, "all methods but RPBE": {"on_each_member's_sign": {"agree": 8, "disagree": 0}, "on_each_pair's_order": {"agree": 27, "disagree": 1}}, "all methods": {"on_each_member's_sign": {"agree": 2, "disagree": 5, "too_close_to_tell": 1}, "on_each_pair's_order": {"agree": 25, "disagree": 2, "too_close_to_tell": 1}}, "HSE06-D3(BJ) against r²SCAN+rVV10": {"on_each_member's_sign": {"agree": 8, "disagree": 0}, "on_each_pair's_order": {"agree": 27, "disagree": 1}, "mean_difference": 0.0975, "mean_absolute_difference_as_percent_of_the_mean_size": 9.3, "mean_absolute_difference_in_changes_between_members_as_percent_of_their_mean_size": 8.1}, "rev-vdW-DF2 against r²SCAN+rVV10": {"on_each_member's_sign": {"agree": 8, "disagree": 0}, "on_each_pair's_order": {"agree": 27, "disagree": 0, "too_close_to_tell": 1}, "mean_difference": 0.295, "mean_absolute_difference_as_percent_of_the_mean_size": 28.3, "mean_absolute_difference_in_changes_between_members_as_percent_of_their_mean_size": 15.1}, "ωB97M-V against r²SCAN+rVV10": {"on_each_member's_sign": {"agree": 8, "disagree": 0}, "on_each_pair's_order": {"agree": 28, "disagree": 0}, "mean_difference": 0.0375, "mean_absolute_difference_as_percent_of_the_mean_size": 3.6, "mean_absolute_difference_in_changes_between_members_as_percent_of_their_mean_size": 5.2}, "RPBE against r²SCAN+rVV10": {"on_each_member's_sign": {"agree": 2, "disagree": 5, "too_close_to_tell": 1}, "on_each_pair's_order": {"agree": 25, "disagree": 2, "too_close_to_tell": 1}, "mean_difference": 1.29, "mean_absolute_difference_as_percent_of_the_mean_size": 123.2, "mean_absolute_difference_in_changes_between_members_as_percent_of_their_mean_size": 39.2}}}, {"quantity": "the reaction energy, in eV", "methods_and_checks": ["A model of a step in thermal atomic layer etching. Materials and reagents are varied systematically, so this pair needn't be a known or workable etch. A star marks what is bound to the surface. Each gas is the one written molecule, though some would condense or form dimers, as those of Al and Ga do strongly. Plane-wave PAW DFT on slabs in the DFT code, with no zero-point terms. A learned potential proposed the structures, r²SCAN+rVV10 converged them, and any other method is a single point on those. This sort missed our check against the temperatures at which chlorosilanes begin to exchange Cl for F on fluoride powders, which tests only an order. Over 14 cases, the path's highest point over the free reagent in r²SCAN+rVV10 put 16 of 22 like pairs (73%) in the measured order, where the mark was 75% and chance gives 50%. No other reagent or sort of surface was tested. Si(CH₃)₄, which doesn't react, lay above SiCl₄ on 5 of the 5 fluorides that have both values, where the mark was 5 of 6. No single step's measured barrier was found. RPBE has no dispersion term, so can put a state that dispersion binds, as it does a large adsorbed molecule, far too high. The methods' agreement is therefore also counted without it. A search with twice the effort and another seed led DFT to a highest saddle or a product over 0.1 eV lower in 8 of 28 repeated cases (by up to 1.19 eV), and to another sort of outcome in 3. On bare oxides alone, it found a lower one in 4 of 7. "], "members": [{"member": "Al(CH₃)₃", "note": "F* + Al(CH₃)₃ → CH₃* + AlF(CH₃)₂.", "r²SCAN+rVV10": 0.18, "HSE06-D3(BJ)": 0.15, "rev-vdW-DF2": 0.2, "RPBE": 0.33, "ωB97M-V": 0.14}, {"member": "AlCl(CH₃)₂", "note": "F* + AlCl(CH₃)₂ → CH₃* + AlFCl(CH₃). Its own record lists a doubt.", "r²SCAN+rVV10": 0.34, "HSE06-D3(BJ)": 0.31, "rev-vdW-DF2": 0.37, "RPBE": 0.49, "ωB97M-V": 0.31}, {"member": "B(CH₃)₃", "note": "F* + B(CH₃)₃ → CH₃* + BF(CH₃)₂.", "r²SCAN+rVV10": 0.7, "HSE06-D3(BJ)": 0.64, "rev-vdW-DF2": 0.73, "RPBE": 0.81, "ωB97M-V": 0.65}, {"member": "Ga(CH₃)₃", "note": "F* + Ga(CH₃)₃ → CH₃* + GaF(CH₃)₂. Its own record lists a doubt.", "r²SCAN+rVV10": 0.94, "HSE06-D3(BJ)": 0.91, "rev-vdW-DF2": 0.94, "RPBE": 1.03, "ωB97M-V": 0.93}, {"member": "In(CH₃)₃", "note": "F* + In(CH₃)₃ → CH₃* + InF(CH₃)₂. Its own record lists a doubt.", "r²SCAN+rVV10": 0.97, "HSE06-D3(BJ)": 0.97, "rev-vdW-DF2": 0.97, "RPBE": 1.05, "ωB97M-V": 1.0}, {"member": "Si(CH₃)₄", "note": "F* + Si(CH₃)₄ → CH₃* + SiF(CH₃)₃.", "r²SCAN+rVV10": 0.65, "HSE06-D3(BJ)": 0.63, "rev-vdW-DF2": 0.71, "RPBE": 0.8, "ωB97M-V": 0.61}, {"member": "Sn(CH₃)₄", "note": "F* + Sn(CH₃)₄ → CH₃* + SnF(CH₃)₃.", "r²SCAN+rVV10": 1.16, "HSE06-D3(BJ)": 1.16, "rev-vdW-DF2": 1.18, "RPBE": 1.24, "ωB97M-V": 1.17}, {"member": "Zn(CH₃)₂", "note": "F* + Zn(CH₃)₂ → CH₃* + ZnF(CH₃). Its own record lists a doubt.", "r²SCAN+rVV10": 1.17, "HSE06-D3(BJ)": 1.12, "rev-vdW-DF2": 1.17, "RPBE": 1.26, "ωB97M-V": 1.15}], "agreement": {"margin": 0.03, "all methods but RPBE": {"on_each_member's_sign": {"agree": 8, "disagree": 0}, "on_each_pair's_order": {"agree": 25, "disagree": 0, "too_close_to_tell": 3}}, "all methods": {"on_each_member's_sign": {"agree": 8, "disagree": 0}, "on_each_pair's_order": {"agree": 25, "disagree": 0, "too_close_to_tell": 3}}, "HSE06-D3(BJ) against r²SCAN+rVV10": {"on_each_member's_sign": {"agree": 8, "disagree": 0}, "on_each_pair's_order": {"agree": 25, "disagree": 0, "too_close_to_tell": 3}, "mean_difference": -0.0275, "mean_absolute_difference_as_percent_of_the_mean_size": 3.6, "mean_absolute_difference_in_changes_between_members_as_percent_of_their_mean_size": 5.7}, "rev-vdW-DF2 against r²SCAN+rVV10": {"on_each_member's_sign": {"agree": 8, "disagree": 0}, "on_each_pair's_order": {"agree": 25, "disagree": 0, "too_close_to_tell": 3}, "mean_difference": 0.02, "mean_absolute_difference_as_percent_of_the_mean_size": 2.6, "mean_absolute_difference_in_changes_between_members_as_percent_of_their_mean_size": 5.4}, "ωB97M-V against r²SCAN+rVV10": {"on_each_member's_sign": {"agree": 8, "disagree": 0}, "on_each_pair's_order": {"agree": 26, "disagree": 0, "too_close_to_tell": 2}, "mean_difference": -0.0187, "mean_absolute_difference_as_percent_of_the_mean_size": 3.8, "mean_absolute_difference_in_changes_between_members_as_percent_of_their_mean_size": 7.4}, "RPBE against r²SCAN+rVV10": {"on_each_member's_sign": {"agree": 8, "disagree": 0}, "on_each_pair's_order": {"agree": 25, "disagree": 0, "too_close_to_tell": 3}, "mean_difference": 0.113, "mean_absolute_difference_as_percent_of_the_mean_size": 14.7, "mean_absolute_difference_in_changes_between_members_as_percent_of_their_mean_size": 8.5}}}]}